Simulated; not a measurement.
{"formula": "ScVC2", "space_group": "P6_3/mmc", "property": "relaxed structure and formation energy", "method": {"name": "r²SCAN", "program": "dft", "known_error": "On alloys and other crystals with few anions or none in our tests, it missed measured formation enthalpies by 0.05 eV per atom and volumes by 1.5% on average. Its competing phases and elements may have used one too. Put on one zero, their energies agreed within 0.13 meV per atom in nine of ten, but about one magnetic run in fifty ended in another state."}, "notes": ["A learned potential took the relaxation's first steps, and DFT finished it. No distortion of lower symmetry was looked for, except any that an order of spins or orbitals brings, so the crystal may be unstable against one.", "The hull is built from a list of measured and predicted phases of these elements, in the same method. Most of those were relaxed by a learned potential and then loosely by DFT, which in a few left the potential's cell as it was.", "In our tests the cohesive energies of 22 transition metals missed by 0.4 eV per atom on average, and a compound carries its elements' errors in proportion.", "The states at the Fermi level are averaged over about 0.1 eV.", "The formation energy is relative to hcp Sc (ferromagnetic in r²SCAN, unlike the real metal; the moments lower that metal by about 40 meV per Sc atom), bcc V and graphite.", "Our list of phases has no other structure of this formula, so none was compared."], "structure": {"cell": {"a": 3.277, "c": 9.119}, "sites": [["Sc", "2a", 0, 0, 0], ["V", "2c", "1/3", "2/3", 0.25], ["C", "4f", "1/3", "2/3", 0.6626]], "relaxed_in": "r²SCAN", "before_relaxation": {"source": "a calculated one from the Alexandria database", "space_group": "P6_3/mmc", "cell": {"a": 3.296, "c": 9.134}, "sites": [["Sc", "2a", 0, 0, 0], ["V", "2c", "1/3", "2/3", 0.25], ["C", "4f", "1/3", "2/3", 0.6627]]}}, "values": {"formation_energy_eV_per_atom": -0.651, "energy_above_hull_meV_per_atom": 0, "cohesive_energy_eV_per_atom": 6.63, "band_gap_eV": 0.0, "states_at_fermi_level_per_eV_per_atom": 0.32, "unenhanced_sommerfeld_coefficient_mJ_per_K2_per_mol_of_atoms": 0.76, "density_g_per_cm3": 4.7, "volume_Å3_per_atom": 10.6, "magnetic_order": "none", "dimensions_of_bonding": 3, "is_polar": false, "nearest_neighbours_Å": {"C–C": 1.59, "V–C": 2.05, "Sc–C": 2.4}, "neighbours": {"Sc": "6 C at 2.40 Å, 6 V at 2.96 Å and 6 Sc at 3.28 Å [ScC₆ octahedron, angles 86 to 94°]", "V": "6 C at 2.05 Å, 6 Sc at 2.96 Å and 6 V at 3.28 Å", "C": "1 C at 1.59 Å, 3 V at 2.05 Å and 3 Sc at 2.40 Å"}, "lowest_mixture_of_other_formulas": [{"formula": "Sc2VC3", "space_group": "Pbam", "share_of_atoms": 0.5, "formation_energy_eV_per_atom": -0.629, "structure_is_by_analogy": true}, {"formula": "V6C5", "space_group": "P3_112", "share_of_atoms": 0.306, "formation_energy_eV_per_atom": -0.662, "structure_is_from": "the Materials Project"}, {"formula": "Sc3C4", "space_group": "P4/mnc", "share_of_atoms": 0.194, "formation_energy_eV_per_atom": -0.554, "structure_is_from": "the Materials Project"}], "energy_above_that_mixture_meV_per_atom": -26}, "notes_on_the_results": {"notes": ["Through its 6 C, Sc shares edges with 6 Sc and 6 V, and corners with 6 V. Through its 6 C, V shares edges with 6 Sc and 6 V, and corners with 6 Sc.", "The relaxed crystal is itself among the listed phases, one built by analogy with a form of ScCrC₂.", "No lower state came from starting with parallel or opposed spins."]}, "run_times": {"relaxation_and_ground_state": ["The learned potential PET-OMat, first guess at the structure, which DFT may not use (8 atoms): 8 s on 4 vCPUs (AMD EPYC).", "r²SCAN single point, 9 runs: from 7 s (8 atoms, 432 k-points, light settings) to 20 s (16 atoms, 242 k-points, spin-polarised, light settings) on 4 vCPUs (AMD EPYC), summing to 1.8 min.", "r²SCAN single point, 2 runs (16 atoms, 216 k-points, spin-polarised, light settings): 11 to 12 s each on 16 vCPUs (AMD EPYC).", "r²SCAN relaxation (8 atoms, 484 k-points, 6 steps): 12 s on 4 vCPUs (AMD EPYC).", "r²SCAN relaxation (8 atoms, 1,350 k-points, 5 steps): 10 s on 16 vCPUs (AMD EPYC).", "r²SCAN single point with band energies (8 atoms, 720 k-points, bands at 228 k-points): 15 s on 4 vCPUs (AMD EPYC).", "Together these used 18 vCPU-minutes."]}}